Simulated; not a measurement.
{"formula": "Mn2ScZrS6", "space_group": "R3", "property": "relaxed structure and formation energy", "method": {"name": "r²SCAN", "program": "dft", "known_error": "On magnetic metals in our tests, it missed measured formation enthalpies by 0.08 eV per atom and volumes by 2% on average. Its competing phases and elements may have used any of our builds. Put on one zero, their energies agreed within 0.13 meV per atom in nine of ten, but about one magnetic run in fifty ended in another state."}, "notes": ["A learned potential took the relaxation's first steps, and DFT finished it. No distortion of lower symmetry was looked for, except any that an order of spins or orbitals brings, so the crystal may be unstable against one.", "The hull is built from a list of measured and predicted phases of these elements, in the same method. Most of those were relaxed by a learned potential and then loosely by DFT, which in a few left the potential's cell as it was.", "In our tests the cohesive energies of 22 transition metals missed by 0.4 eV per atom on average, and a compound carries its elements' errors in proportion.", "The states at the Fermi level are averaged over about 0.1 eV.", "A label such as Mn1 counts that element's sites, in the structure's order.", "Our list of phases has no other structure of this formula, so none was compared.", "Without a U, r²SCAN can turn an insulating sulfide or selenide with moments into a metal, as r²SCAN did GaV₄S₈ in our tests, though most such metals had no gap in HSE06 either.", "r²SCAN can give a metal moments that are too large, or that the real one lacks, and can choose the wrong order."], "caution": "Some of these results are doubtful; see the notes after them.", "values": {"formation_energy_eV_per_atom": -1.465, "energy_above_hull_meV_per_atom": 90, "cohesive_energy_eV_per_atom": 4.86, "band_gap_eV": 0.0, "states_at_fermi_level_per_eV_per_atom": 0.22, "unenhanced_sommerfeld_coefficient_mJ_per_K2_per_mol_of_atoms": 0.53, "density_g_per_cm3": 3.61, "volume_Å3_per_atom": 20.15, "magnetic_order": "ferromagnetic", "kind_of_order_is_decided_in_this_method": true, "net_moment_μB_per_formula_unit": 9.0, "dimensions_of_bonding": 3, "is_polar": true, "nearest_neighbours_Å": {"Mn–S": 2.48, "Zr–S": 2.54, "Sc–S": 2.55}, "neighbours": {"Mn1": "6 S (3 at 2.48 and 3 at 2.56 Å) [MnS₆ octahedron, angles 84 to 95°]", "Mn2": "6 S (3 at 2.49 and 3 at 2.55 Å) [MnS₆ octahedron, angles 84 to 96°]", "Sc": "6 S (3 at 2.55 and 3 at 2.60 Å) [ScS₆ octahedron, angles 82 to 100°]", "Zr": "6 S (3 at 2.54 and 3 at 2.59 Å) [ZrS₆ octahedron, angles 83 to 99°]", "S1": "2 Mn at 2.48 and 2.55 Å, 1 Sc at 2.55 Å and 1 Zr at 2.59 Å", "S2": "2 Mn at 2.49 and 2.56 Å, 1 Zr at 2.54 Å and 1 Sc at 2.60 Å"}, "shortest_distances_of_other_pairs_Å": {"Mn–Zr": 3.29, "Mn–Sc": 3.3}, "lowest_mixture_of_other_formulas": [{"formula": "MnSc2S4", "space_group": "Fd-3m", "share_of_atoms": 0.35, "formation_energy_eV_per_atom": -1.903, "structure_is_from": "the Materials Project"}, {"formula": "MnS", "space_group": "F-43m", "share_of_atoms": 0.3, "formation_energy_eV_per_atom": -1.12, "structure_is_from": "the Materials Project"}, {"formula": "ZrS3", "space_group": "P2_1/m", "share_of_atoms": 0.2, "formation_energy_eV_per_atom": -1.418, "structure_is_from": "the Materials Project"}, {"formula": "ZrS2", "space_group": "P-3m1", "share_of_atoms": 0.15, "formation_energy_eV_per_atom": -1.793, "structure_is_from": "the Materials Project"}], "energy_above_that_mixture_meV_per_atom": 90}, "structure": {"cell": {"a": 6.334, "c": 17.401}, "sites": [["Mn", "3a", 0, 0, 0], ["Mn", "3a", 0, 0, 0.4997], ["Sc", "3a", 0, 0, 0.1899], ["Zr", "3a", 0, 0, 0.689], ["S", "9b", 0.0149, 0.3626, 0.2592], ["S", "9b", 0.0088, 0.6919, 0.093]], "relaxed_in": "r²SCAN", "before_relaxation": {"source": "a calculated one from the Alexandria database", "space_group": "R3", "cell": {"a": 6.33, "c": 17.405}, "sites": [["Mn", "3a", 0, 0, 0], ["Mn", "3a", 0, 0, 0.4998], ["Sc", "3a", 0, 0, 0.1888], ["Zr", "3a", 0, 0, 0.6879], ["S", "9b", 0.012, 0.3632, 0.258], ["S", "9b", 0.0127, 0.6932, 0.0921]]}}, "notes_on_the_results": {"notes": ["Through its 6 S, Mn1 shares a face with 1 Sc, edges with 3 Zr, and corners with 6 Mn (Mn–S–Mn 135 to 136°) and 3 Sc. Through its 6 S, Mn2 shares a face with 1 Zr, edges with 3 Sc, and corners with 6 Mn (Mn–S–Mn 135 to 136°) and 3 Zr. Through its 6 S, Sc shares a face with 1 Mn, edges with 3 Mn, and corners with 3 Mn and 6 Zr. Through its 6 S, Zr shares a face with 1 Mn, edges with 3 Mn, and corners with 3 Mn and 6 Sc.", "The formation energy is relative to antiferromagnetic δ-Mn (lower in r²SCAN than its usual form), hcp Sc (ferromagnetic in r²SCAN, unlike the real metal; the moments lower that metal by about 40 meV per Sc atom), ω-Zr (lower in r²SCAN than its usual form) and orthorhombic S₈.", "The MnS in the mixture lies 45 meV per atom below its usual form, which is in space group Fm-3m (COD 9008675).", "The Mn ions lie on a symmetry axis and, by a rough count from the net moment, may have their d level partly filled, and no run started from a Jahn–Teller distortion that alternates from ion to ion. So r²SCAN could have missed a gap that needs such a distortion, or an order of the orbitals or charges.", "Its electrons could fill whole bands, but these overlap the next by at least 0.85 eV."]}, "run_times": {"relaxation_and_ground_state": ["The learned potential PET-OMat, first guess at the structure, which DFT may not use (10 atoms): 8 s on 4 vCPUs (Intel Xeon).", "r²SCAN single point, 4 runs (10 atoms, spin-polarised): from 16 s (4×4×4 k-mesh) to 19 s (196 k-points, light settings) on 4 vCPUs (AMD EPYC), summing to 72 s.", "r²SCAN single point, 13 runs (spin-polarised): from 9 s (10 atoms, 256 k-points, light settings) to 1.8 min (40 atoms, 128 k-points) on 16 vCPUs (AMD EPYC), summing to 6.7 min.", "r²SCAN relaxation, 4 runs (spin-polarised): from 21 s (10 atoms, 6×6×6 k-mesh, 6 steps) to 2.5 min (20 atoms, 96 k-points, 10 steps) on 16 vCPUs (AMD EPYC), summing to 6.5 min.", "r²SCAN single point with band energies, 2 runs (10 atoms, 8×8×8 k-mesh, spin-polarised): 18 s (bands at 18 k-points) and 37 s (bands at 246 k-points) on 16 vCPUs (AMD EPYC).", "Together these used 3.8 vCPU-hours."]}}